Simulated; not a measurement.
{"formula": "CaCu3Pt4O12", "space_group": "Im-3", "property": "a calculation that gave no result", "of": {"calculation": "the vibrations' shifts with pressure"}, "method": {"name": "the vibrations' shifts with pressure, for the crystal as relaxed in r²SCAN", "program": "dft"}, "notes": ["The remaining notes are on the crystal's structure and ground state.", "The measured crystal that matches it was made under high pressure, and may be only metastable at normal pressure.", "r²SCAN binds monovalent Cu in oxides too weakly against divalent Cu and the metal, by about 0.1 eV for each Cu atom in our test against measurement. So it makes Cu₂O unstable against CuO and Cu, though the real one is stable.", "A non-collinear magnetic order, of which none was calculated, may be lower.", "r²SCAN can choose the wrong magnetic order, or give one to a crystal that really has none."], "caution": "The crystal's structure or ground state is in some doubt; see the notes after the results.", "structure": {"cell": {"a": 7.503}, "sites": [["Ca", "2a", 0, 0, 0], ["Cu", "6b", 0, 0.5, 0.5], ["Pt", "8c", 0.25, 0.25, 0.25], ["O", "24g", 0, 0.1687, 0.3062]], "relaxed_in": "r²SCAN", "starting_structure": "a measured one from the Crystallography Open Database"}, "ground_state": {"method": "r²SCAN", "program": "dft", "energy_above_hull_meV_per_atom": 38, "magnetic_order": "antiferromagnetic"}, "notes_on_the_results": {"notes": ["No shifts with pressure are given, since the cell shears or folds, by up to 10.9%.", "The remaining notes are on the crystal's structure and ground state.", "Without a U, the gap in r²SCAN of a compound with moments on an open d shell can be several times too narrow."]}, "run_times": {"this_calculation": ["r²SCAN relaxation in a fixed cell, 7 runs (40 atoms, 96 k-points, spin-polarised): from 2.6 min (6 steps) to 4.3 min (8 steps) on 16 vCPUs (AMD EPYC), summing to 25 min."]}}